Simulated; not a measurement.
{"formula": "C2H6K3O8P", "space_group": "P-1", "property": "Bader charges", "method": {"name": "r²SCAN+rVV10, with Bader's analysis of the density", "program": "our DFT code", "known_error": "In our tests on over 100 crystals, our DFT code's and VASP's mean charges of an element differed by 0.01 e in the median, and by about 0.3 e at most, in perchlorates, where our DFT code's match a calculation with all the electrons."}, "notes": ["Sites are numbered by element in the order of the structure's list, and are given only where an element's atoms differ by 0.05 e or more.", "A Bader charge is not an oxidation state: in a salt it's usually smaller, and in an alloy it also counts how the atoms share the space.", "Our own script averages the atoms' charges, and gives any maximum of the density on a bond between two like atoms of a non-metal or metalloid to those atoms.", "The remaining notes are on the crystal's structure and ground state.", "The gap in r²SCAN+rVV10 is typically 20 to 30% too narrow, by our tests."], "values": {"mean_charges_e": {"K": 0.88, "H": 0.43, "C": 1.11, "P": 3.83, "O": -1.41}, "charges_of_unlike_sites_e": {"H1": 0.06, "H2": 0.05, "H3": 0.61, "H4": 0.62, "H5": 0.63, "H6": 0.63, "C1": 0.46, "C2": 1.76, "O1": -1.58, "O2": -1.57, "O3": -1.57, "O4": -1.38, "O5": -1.31, "O6": -1.28, "O7": -1.3, "O8": -1.3}, "mean_basin_volumes_Å3": {"K": 19.1, "H": 3.5, "C": 6.3, "P": 2.9, "O": 17.6}}, "structure": {"cell": {"a": 7.179, "b": 7.369, "c": 9.238, "alpha": 86.38, "beta": 79.73, "gamma": 81.03}, "sites": [["K", "2i", 0.0545, 0.1338, 0.1643], ["K", "2i", 0.2937, 0.4645, 0.7727], ["K", "2i", 0.4179, 0.9995, 0.794], ["H", "2i", 0.0565, 0.8789, 0.4227], ["H", "2i", 0.1119, 0.6383, 0.4291], ["H", "2i", 0.227, 0.3333, 0.325], ["H", "2i", 0.3093, 0.3494, 0.0725], ["H", "2i", 0.3467, 0.2299, 0.4411], ["H", "2i", 0.4735, 0.7219, 0.9885], ["C", "2i", 0.1734, 0.7653, 0.3967], ["C", "2i", 0.3234, 0.7744, 0.4926], ["P", "2i", 0.1282, 0.6881, 0.1341], ["O", "2i", 0.0673, 0.1957, 0.8472], ["O", "2i", 0.1205, 0.4867, 0.1806], ["O", "2i", 0.2475, 0.7164, 0.983], ["O", "2i", 0.2519, 0.768, 0.2436], ["O", "2i", 0.2593, 0.7916, 0.6275], ["O", "2i", 0.2658, 0.2127, 0.3689], ["O", "2i", 0.3941, 0.2532, 0.0132], ["O", "2i", 0.4973, 0.7589, 0.4339]], "relaxed_in": "r²SCAN+rVV10", "starting_structure": "a measured one from the Crystallography Open Database"}, "ground_state": {"method": "r²SCAN+rVV10", "program": "our DFT code", "energy_above_hull_meV_per_atom": 66, "magnetic_order": "none"}, "run_times": {"this_property": ["Our DFT code, r²SCAN+rVV10 single point with Bader charges (40 atoms, 90 k-points): 33 s on 16 vCPUs (AMD EPYC)."]}}